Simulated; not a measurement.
{"guest": "P", "face": "hexagonal MoSi₂(10-11)", "about": "P in place of Si, from the face inwards. That bears on whether it gathers at the face of a growing film of MoSi2, or is buried in it. The face was cut from the crystal with a = 4.61, c = 6.60 Å, with Si outermost.", "method": "Plane-wave PAW DFT in VASP 6.6.1, with its usual datasets at 450 eV. rev-vdW-DF2 made the structures, from the proposals of the learned potential PET-MAD. RPBE, BEEF-vdW and r²SCAN+rVV10 are single points on those, with all lengths scaled to each one's own lattice. The face is an ideal one, in a small cell with no other defect, and energies are electronic unless they say otherwise. The slab is Mo18Si40, 10.2 Å thick with its lowest 18 atoms held, in a cell of 0.71 nm² by 23.8 Å. Its k-mesh is 3×3 for structures and 4×4 shifted for energies, which are extrapolated from a Gaussian smearing of 0.2 eV, and have a dipole correction. The slab's runs have no spin, and each state was tested for a magnet from one start in rev-vdW-DF2. Against rev-vdW-DF2's, lengths are +0.5% in RPBE, +0.0% in BEEF-vdW, -0.5% in r²SCAN+rVV10. The guest is counted from PH3 less 3/2 H2, in the gas, and the atom that it replaces from solid Si, which needn't be in equilibrium with this compound.", "search": "One Si atom was replaced in each of 4 of its planes. At each site, PET-MAD relaxed 32 starts up to 1.5 Å off the site, and DFT the lowest one or two that stayed within 2.4 Å of it and left the other atoms on theirs. Any structure in which whole planes of the film had slid was set aside, even if lower, since these values are for the unfaulted film. The guest may be lower between the atoms, on top of the face, or where a neighbour has filled the site, none of which is sought here, and nor is any barrier.", "known_errors": ["Our check against measurements, mostly quoted ones, had only lone atoms in pure metals, with no halogen and only two on a lattice site. It added the interstitials' zero-point energies. For the deepest H's energy against the enthalpy of solution in the bulk, in 14 cases (H), rev-vdW-DF2 was off by a mean 0.11 eV (24% of their mean size), and by 21% in the changes between them, which met our mark. The first figure is 42% in RPBE, 52% in BEEF-vdW and 23% in r²SCAN+rVV10. For the face's state against the deepest, beside the enthalpy of segregation, in 15 cases (C, S, Si and H), rev-vdW-DF2 was off by a mean 0.29 eV (23% of their mean size), and by 56% in the changes between them, which missed our mark. The first figure is 25% in RPBE, 25% in BEEF-vdW and 30% in r²SCAN+rVV10. Those on a lattice site were off by 0.70 eV (50%) and 0.75 eV (79%), against measurements that we had marked beforehand as weak.", "In random samples, the differences between a case's states and tops moved by a mean 0.01 eV (1% of their mean size) and at most 0.10 eV, in 174 cases, with two more k-points each way in rev-vdW-DF2. Lone atoms' formation energies then moved by a mean 0.01 eV (1% of their mean size) and at most 0.14 eV, in 171 cases. The Bader charges' grid wasn't tested.", "Our DFT code, a second code with its own datasets, differed on the energies between states and tops by a mean 0.02 eV (1% of their mean size) and at most 0.14 eV, in 122 cases, and in r²SCAN+rVV10 by a mean 0.02 eV (1% of their mean size) and at most 0.15 eV, in 122 cases. It didn't repeat the formation energies.", "On lattice sites, a larger slab moved those differences in rev-vdW-DF2 by a mean 0.11 eV (13% of their mean size) and at most 0.53 eV, in 18 cases, and the formation energies by a mean 0.09 eV (5% of their mean size) and at most 0.59 eV, in 20 cases.", "Between the atoms, a larger slab moved those differences in rev-vdW-DF2 by a mean 0.08 eV (4% of their mean size) and at most 0.37 eV, in 9 cases, and the formation energies by a mean 0.05 eV (4% of their mean size) and at most 0.20 eV, in 9 cases.", "With three times the starts, on the same potential, 1 of 119 states and 1 of 15 tops were new or over 0.05 eV lower."], "sites": [{"site_under_the_outermost_atoms_Å": 0.0, "the_guest_lies": "in the site", "formation_energy_eV": {"rev-vdW-DF2": -1.0, "RPBE": -0.58, "BEEF-vdW": -0.89, "r²SCAN+rVV10": -0.93, "range": "0.42 eV, 49% of their mean size", "signs": "agree"}, "energy_over_that_at_4.5_Å_eV": {"rev-vdW-DF2": -0.92, "RPBE": -1.02, "BEEF-vdW": -1.03, "r²SCAN+rVV10": -1.07, "range": "0.15 eV, 15% of their mean size", "signs": "agree"}, "in_rev-vdW-DF2": {"move_off_the_site_Å": 0.12, "height_over_the_clean_face's_outermost_atoms_Å": -0.08, "nearest_neighbours_Å": {"Si": [2.32, 2.65], "Mo": [2.52, 2.56, 2.73]}, "bader_charge_e": -0.71, "largest_move_of_a_film_atom_Å": 0.09, "it_and_its_neighbours_Å": "P 0.00 0.00 -0.08; Si -2.28 -0.43 -0.05; Mo -1.04 -0.23 -2.37; Mo 1.32 -1.89 -1.20; Si 1.43 0.50 -2.26; Mo 0.04 2.49 -1.21"}}, {"site_under_the_outermost_atoms_Å": 0.6, "the_guest_lies": "in the site", "formation_energy_eV": {"rev-vdW-DF2": -0.69, "RPBE": -0.24, "BEEF-vdW": -0.56, "r²SCAN+rVV10": -0.57, "range": "0.45 eV, 87% of their mean size", "signs": "agree"}, "energy_over_that_at_4.5_Å_eV": {"rev-vdW-DF2": -0.61, "RPBE": -0.69, "BEEF-vdW": -0.7, "r²SCAN+rVV10": -0.71, "range": "0.10 eV, 15% of their mean size", "signs": "agree"}, "in_rev-vdW-DF2": {"move_off_the_site_Å": 0.03, "height_over_the_clean_face's_outermost_atoms_Å": -0.58, "nearest_neighbours_Å": {"Si": [2.5, 2.58, 2.68], "Mo": [2.51, 2.61, 2.69]}, "bader_charge_e": -0.63, "largest_move_of_a_film_atom_Å": 0.05, "it_and_its_neighbours_Å": "P 0.00 0.00 -0.58; Si -1.74 0.72 -2.22; Mo -1.77 -1.66 -1.21; Si 1.37 0.50 -2.71; Mo 1.37 -1.93 -1.68; Si 2.61 -0.23 0.01; Mo 0.06 2.46 -1.67"}}, {"site_under_the_outermost_atoms_Å": 2.7, "the_guest_lies": "in the site", "formation_energy_eV": {"rev-vdW-DF2": -0.17, "RPBE": 0.36, "BEEF-vdW": 0.05, "r²SCAN+rVV10": 0.05, "range": "0.53 eV, 337% of their mean size", "signs": "differ"}, "energy_over_that_at_4.5_Å_eV": {"rev-vdW-DF2": -0.09, "RPBE": -0.09, "BEEF-vdW": -0.09, "r²SCAN+rVV10": -0.09, "range": "0.00 eV, of values near zero", "signs": "agree"}, "in_rev-vdW-DF2": {"move_off_the_site_Å": 0.07, "height_over_the_clean_face's_outermost_atoms_Å": -2.66, "nearest_neighbours_Å": {"Mo": [2.49, 2.51, 2.58, 2.61, 2.9], "Si": [2.56, 2.59, 2.69, 2.76, 2.85, 3.04]}, "bader_charge_e": -0.72, "largest_move_of_a_film_atom_Å": 0.13, "it_and_its_neighbours_Å": "P 0.00 0.00 -2.66; Mo 2.43 -0.50 -2.39; Mo -1.26 1.94 -1.70; Si -1.36 -0.46 -0.53; Mo -1.67 0.63 -4.52; Si -1.77 -1.75 -3.37; Mo 0.05 -2.42 -1.69; Si 1.21 1.58 -0.85; Si 0.09 2.39 -4.03; Si 1.40 -2.06 -4.04; Mo 1.42 0.39 -5.15; Si 1.26 -0.73 0.01"}}, {"site_under_the_outermost_atoms_Å": 4.5, "the_guest_lies": "in the site", "formation_energy_eV": {"rev-vdW-DF2": -0.08, "RPBE": 0.45, "BEEF-vdW": 0.14, "r²SCAN+rVV10": 0.14, "range": "0.53 eV, 262% of their mean size", "signs": "differ"}, "in_rev-vdW-DF2": {"move_off_the_site_Å": 0.01, "height_over_the_clean_face's_outermost_atoms_Å": -4.53, "nearest_neighbours_Å": {"Mo": [2.55, 2.55, 2.57, 2.62, 2.67], "Si": [2.6, 2.62, 2.63, 2.75, 2.78]}, "bader_charge_e": -0.71, "largest_move_of_a_film_atom_Å": 0.06, "it_and_its_neighbours_Å": "P 0.00 0.00 -4.53; Mo 2.43 0.75 -4.56; Mo -1.37 -0.37 -2.41; Mo -2.44 0.51 -5.13; Si -1.16 -1.54 -6.27; Mo 1.32 -1.96 -5.66; Si -0.05 -2.38 -3.41; Si 1.10 0.37 -2.17; Mo 0.01 2.41 -5.66; Si -1.38 2.09 -3.41; Si 1.35 0.48 -6.90"}}], "run_times": ["rev-vdW-DF2 single points on a crystal at several volumes in VASP, 2 runs (2 to 9 atoms): 395 to 502 s each on 16 vCPUs (AMD EPYC, Intel Xeon).", "RPBE single points on a crystal at several volumes in VASP, 2 runs (2 to 9 atoms): 23 to 166 s each on 16 vCPUs (AMD EPYC, Intel Xeon).", "BEEF-vdW single points on a crystal at several volumes in VASP, 2 runs (2 to 9 atoms): 395 to 733 s each on 16 vCPUs (AMD EPYC).", "r²SCAN+rVV10 single points on a crystal at several volumes in VASP, 2 runs (2 to 9 atoms): 367 to 584 s each on 16 vCPUs (AMD EPYC).", "a search with the learned potential PET-MAD, 5 runs (58 atoms): 41 to 53 s each on 16 vCPUs (AMD EPYC, Intel Xeon).", "rev-vdW-DF2 relaxation of a slab in VASP, with the learned potential PET-MAD choosing the steps, 6 runs (58 atoms): 481 to 672 s each on 16 vCPUs (AMD EPYC, Intel Xeon).", "rev-vdW-DF2 single point on a slab in VASP, with Bader's charges by critic2, 5 runs (58 atoms): 298 to 479 s each on 16 vCPUs (AMD EPYC, Intel Xeon).", "RPBE, BEEF-vdW and r²SCAN+rVV10 single points on a slab in VASP, 5 runs (58 atoms): 1,038 to 3,094 s each on 16 vCPUs (AMD EPYC, Intel Xeon).", "rev-vdW-DF2 test for spin in VASP, 5 runs (58 atoms): 941 to 1,407 s each on 16 vCPUs (AMD EPYC, Intel Xeon).", "rev-vdW-DF2 relaxation of a molecule, and its single points in four functionals, in VASP, 2 runs (2 to 4 atoms): 132 to 197 s each on 16 vCPUs (AMD EPYC)."]}